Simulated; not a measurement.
{"formula": "Ag2SnSe2", "space_group": "R-3m", "property": "plasma frequency and Fermi velocity", "method": {"name": "r²SCAN", "program": "The DFT code and BoltzTraP2 26.3.1", "known_error": "In our tests on 28 metals, its plasma frequencies missed the measured ones by 13% in the median and were mostly too high, most of all in the magnets Fe and FeSn, at 1.7 and 2.6 times the measured."}, "notes": ["BoltzTraP2 interpolated the bands from 213 irreducible k-points. The sums over the Fermi surface are at 300 K, without spin–orbit coupling. The plasma frequency is Drude's, unscreened. All electrons are taken to have one mean free path λ, which isn't calculated. Correlations that make electrons heavier are left out.", "The remaining notes are on the crystal's structure and ground state.", "r²SCAN puts Cu's and Ag's filled d levels too high, so such a compound's gap is typically 0.6 to 1.1 eV too narrow, and can close."], "caution": "Some of these results are doubtful; see the notes after them.", "structure": {"cell": {"a": 4.238, "c": 22.061}, "sites": [["Ag", "6c", 0, 0, 0.2009], ["Sn", "3a", 0, 0, 0], ["Se", "6c", 0, 0, 0.4119]], "relaxed_in": "r²SCAN", "starting_structure": "a calculated one from the Alexandria database"}, "values": {"plasma_frequency_eV": 1.28, "rms_fermi_velocity_1e5_m_per_s": 3.89, "resistivity_times_mean_free_path_1e-16_ohm_m2": 121, "lowest_plasma_frequency_eV": 1.24, "highest_plasma_frequency_eV": 1.3, "resistivity_times_mean_free_path_along_best_axis_1e-16_ohm_m2": 119, "resistivity_times_mean_free_path_along_worst_axis_1e-16_ohm_m2": 126}, "ground_state": {"method": "r²SCAN", "program": "dft", "energy_above_hull_meV_per_atom": 89, "magnetic_order": "none"}, "notes_on_the_results": {"notes": ["The plasma frequency is 1.30 eV in the ab plane and 1.24 along c, with a root mean square of 1.28. On their own k-mesh, these sums have 0.095 states per eV and atom at the Fermi level.", "The resistivity times λ is 119 × 10⁻¹⁶ Ω m² in the ab plane and 126 along c, with a harmonic mean of 121.", "In this method it has few carriers, whose number rests on a slight overlap of the bands, so these figures are only rough."]}, "run_times": {"this_property": ["r²SCAN single point with band energies, 3 runs (5 atoms, 400 k-points): from 10 s (bands at 88 k-points) to 20 s (bands at 320 k-points) on 4 vCPUs (AMD EPYC), summing to 43 s.", "BoltzTraP2, band interpolation and Boltzmann transport, 2 runs (5 atoms, 2 bands): 3 s (88 irreducible k-points) and 3 s (213 irreducible k-points) on 4 vCPUs (AMD EPYC).", "Together these used 3.3 vCPU-minutes."]}}